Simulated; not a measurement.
{"series": "A molecule breaks one of a surface atom's bonds (the proton's relay: none; the surface: Si(100)-(2×1), with one F on each dimer atom; the site: 1; the bond: to *Ge (a back bond); the atom's end groups: F; the atom's bonds to the solid: 3; the atom's replaced neighbours: 2 Ge)", "what_changes": "the etchant", "about": "These values are gathered from the members' own records, and the series may have further members that aren't given here. A pair of members is compared in the methods that have both. The methods disagree on it if two put it in opposite orders, each by more than any stated margin, and it's otherwise too close to tell if one is within that margin. Signs are counted likewise. A percentage is null where the mean size is within the margin. Agreement between methods doesn't show that they're right.", "quantities": [{"quantity": "the adsorption energy, in eV", "methods_and_checks": [{"for": ["F₂"], "about": "Plane-wave PAW DFT on slabs in VASP 6.6.1, with no zero-point terms. A learned potential proposed the structures, r²SCAN+rVV10 converged them, and any other method is a single point on those. Where 17 saddles from the same search were set against experiments, mostly for small molecules on silicon and metals, r²SCAN+rVV10's energy from the gas was off by 0.38 eV on average (70% of their mean size), and too low in 16. Against seven measured activation energies of eliminations from silanes, halodisilanes and germanes in the gas, r²SCAN+rVV10 with zero-point terms was off by 0.18 eV on average (8%), and missed our mark on the changes between like reactions (0.28 eV off, or about 100% of their mean size). On those molecules ωB97M-V (7%) and CCSD(T) (5%) met our marks. The highest step of one atom's removal didn't predict the measured activation energies of eight whole etches of Si and SiO₂, and missed our mark. Three of those, all by halogens or their atoms, had a stage for which no path to a stable product was found, and the other five were off by 0.8 eV on average (about 80%). These checks, and any counts of repeated searches, are from calculations in our DFT code, another code. The quickest 26 of 28 steps that were searched afresh in both codes had the same sort of outcome, though in one a search found only a part of the path. Their r²SCAN+rVV10 barriers and other energies differed by a mean 0.018 eV (under 2%), and by at most 0.05 eV but for two reaction energies (0.13 and 0.28 eV), whose searches probably found different products. The other 2 weren't compared. RPBE has no dispersion term, so can put a state that dispersion binds, as it does a large adsorbed molecule, far too high. The methods' agreement is therefore also counted without it."}, {"for": ["HF"], "about": "Plane-wave PAW DFT on slabs in VASP 6.6.1, with no zero-point terms. A learned potential proposed the structures, r²SCAN+rVV10 converged them, and any other method is a single point on those. Where 17 saddles from the same search were set against experiments, mostly for small molecules on silicon and metals, r²SCAN+rVV10's energy from the gas was off by 0.38 eV on average (70% of their mean size), and too low in 16. Against seven measured activation energies of eliminations from silanes, halodisilanes and germanes in the gas, r²SCAN+rVV10 with zero-point terms was off by 0.18 eV on average (8%), and missed our mark on the changes between like reactions (0.28 eV off, or about 100% of their mean size). On those molecules ωB97M-V (7%) and CCSD(T) (5%) met our marks. The highest step of one atom's removal didn't predict the measured activation energies of eight whole etches of Si and SiO₂, and missed our mark. Three of those, all by halogens or their atoms, had a stage for which no path to a stable product was found, and the other five were off by 0.8 eV on average (about 80%). These checks, and any counts of repeated searches, are from calculations in our DFT code, another code. The quickest 26 of 28 steps that were searched afresh in both codes had the same sort of outcome, though in one a search found only a part of the path. Their r²SCAN+rVV10 barriers and other energies differed by a mean 0.018 eV (under 2%), and by at most 0.05 eV but for two reaction energies (0.13 and 0.28 eV), whose searches probably found different products. The other 2 weren't compared. RPBE has no dispersion term, so can put a state that dispersion binds, as it does a large adsorbed molecule, far too high. The methods' agreement is therefore also counted without it. A value “on a cluster” is a hybrid's on the slab, corrected to the named method on a cluster that is cut from it, and so isn't independent of that hybrid's."}], "members": [{"member": "F₂", "note": "Its own record lists a doubt. A search for the etchant's first reaction there has a record of its own.", "r²SCAN+rVV10": -0.19, "HSE06-D3(BJ)": 0.01, "rev-vdW-DF2": -0.11, "RPBE": 0.25}, {"member": "HF", "r²SCAN+rVV10": -0.41, "HSE06-D3(BJ)": -0.31, "rev-vdW-DF2": -0.33, "RPBE": 0.0, "ωB97M-V on a cluster": -0.34}], "agreement": {"margin": 0.03, "all methods but RPBE and ωB97M-V on a cluster": {"on_each_member's_sign": {"agree": 1, "disagree": 0, "too_close_to_tell": 1}, "on_each_pair's_order": {"agree": 1, "disagree": 0}}, "all methods": {"on_each_member's_sign": {"agree": 0, "disagree": 1, "too_close_to_tell": 1}, "on_each_pair's_order": {"agree": 1, "disagree": 0}}, "HSE06-D3(BJ) against r²SCAN+rVV10": {"on_each_member's_sign": {"agree": 1, "disagree": 0, "too_close_to_tell": 1}, "on_each_pair's_order": {"agree": 1, "disagree": 0}, "mean_difference": 0.15, "mean_absolute_difference_as_percent_of_the_mean_size": 50.0, "mean_absolute_difference_in_changes_between_members_as_percent_of_their_mean_size": 45.5}, "rev-vdW-DF2 against r²SCAN+rVV10": {"on_each_member's_sign": {"agree": 2, "disagree": 0}, "on_each_pair's_order": {"agree": 1, "disagree": 0}, "mean_difference": 0.08, "mean_absolute_difference_as_percent_of_the_mean_size": 26.7, "mean_absolute_difference_in_changes_between_members_as_percent_of_their_mean_size": 0.0}, "RPBE against r²SCAN+rVV10": {"on_each_member's_sign": {"agree": 0, "disagree": 1, "too_close_to_tell": 1}, "on_each_pair's_order": {"agree": 1, "disagree": 0}, "mean_difference": 0.425, "mean_absolute_difference_as_percent_of_the_mean_size": 141.7, "mean_absolute_difference_in_changes_between_members_as_percent_of_their_mean_size": 13.6}}}, {"quantity": "the reaction energy, in eV", "methods_and_checks": [{"for": ["F₂"], "about": "Plane-wave PAW DFT on slabs in VASP 6.6.1, with no zero-point terms. A learned potential proposed the structures, r²SCAN+rVV10 converged them, and any other method is a single point on those. Where 17 saddles from the same search were set against experiments, mostly for small molecules on silicon and metals, r²SCAN+rVV10's energy from the gas was off by 0.38 eV on average (70% of their mean size), and too low in 16. Against seven measured activation energies of eliminations from silanes, halodisilanes and germanes in the gas, r²SCAN+rVV10 with zero-point terms was off by 0.18 eV on average (8%), and missed our mark on the changes between like reactions (0.28 eV off, or about 100% of their mean size). On those molecules ωB97M-V (7%) and CCSD(T) (5%) met our marks. The highest step of one atom's removal didn't predict the measured activation energies of eight whole etches of Si and SiO₂, and missed our mark. Three of those, all by halogens or their atoms, had a stage for which no path to a stable product was found, and the other five were off by 0.8 eV on average (about 80%). These checks, and any counts of repeated searches, are from calculations in our DFT code, another code. The quickest 26 of 28 steps that were searched afresh in both codes had the same sort of outcome, though in one a search found only a part of the path. Their r²SCAN+rVV10 barriers and other energies differed by a mean 0.018 eV (under 2%), and by at most 0.05 eV but for two reaction energies (0.13 and 0.28 eV), whose searches probably found different products. The other 2 weren't compared. RPBE has no dispersion term, so can put a state that dispersion binds, as it does a large adsorbed molecule, far too high. The methods' agreement is therefore also counted without it."}, {"for": ["HF"], "about": "Plane-wave PAW DFT on slabs in VASP 6.6.1, with no zero-point terms. A learned potential proposed the structures, r²SCAN+rVV10 converged them, and any other method is a single point on those. Where 17 saddles from the same search were set against experiments, mostly for small molecules on silicon and metals, r²SCAN+rVV10's energy from the gas was off by 0.38 eV on average (70% of their mean size), and too low in 16. Against seven measured activation energies of eliminations from silanes, halodisilanes and germanes in the gas, r²SCAN+rVV10 with zero-point terms was off by 0.18 eV on average (8%), and missed our mark on the changes between like reactions (0.28 eV off, or about 100% of their mean size). On those molecules ωB97M-V (7%) and CCSD(T) (5%) met our marks. The highest step of one atom's removal didn't predict the measured activation energies of eight whole etches of Si and SiO₂, and missed our mark. Three of those, all by halogens or their atoms, had a stage for which no path to a stable product was found, and the other five were off by 0.8 eV on average (about 80%). These checks, and any counts of repeated searches, are from calculations in our DFT code, another code. The quickest 26 of 28 steps that were searched afresh in both codes had the same sort of outcome, though in one a search found only a part of the path. Their r²SCAN+rVV10 barriers and other energies differed by a mean 0.018 eV (under 2%), and by at most 0.05 eV but for two reaction energies (0.13 and 0.28 eV), whose searches probably found different products. The other 2 weren't compared. RPBE has no dispersion term, so can put a state that dispersion binds, as it does a large adsorbed molecule, far too high. The methods' agreement is therefore also counted without it. A value “on a cluster” is a hybrid's on the slab, corrected to the named method on a cluster that is cut from it, and so isn't independent of that hybrid's."}], "members": [{"member": "F₂", "note": "Its own record lists a doubt. A search for the etchant's first reaction there has a record of its own.", "r²SCAN+rVV10": -6.56, "HSE06-D3(BJ)": -6.23, "rev-vdW-DF2": -6.18, "RPBE": -5.51}, {"member": "HF", "r²SCAN+rVV10": -0.7, "HSE06-D3(BJ)": -0.45, "rev-vdW-DF2": -0.55, "RPBE": -0.15, "ωB97M-V on a cluster": -0.61}], "agreement": {"margin": 0.03, "all methods but RPBE and ωB97M-V on a cluster": {"on_each_member's_sign": {"agree": 2, "disagree": 0}, "on_each_pair's_order": {"agree": 1, "disagree": 0}}, "all methods": {"on_each_member's_sign": {"agree": 2, "disagree": 0}, "on_each_pair's_order": {"agree": 1, "disagree": 0}}, "HSE06-D3(BJ) against r²SCAN+rVV10": {"on_each_member's_sign": {"agree": 2, "disagree": 0}, "on_each_pair's_order": {"agree": 1, "disagree": 0}, "mean_difference": 0.29, "mean_absolute_difference_as_percent_of_the_mean_size": 8.0, "mean_absolute_difference_in_changes_between_members_as_percent_of_their_mean_size": 1.4}, "rev-vdW-DF2 against r²SCAN+rVV10": {"on_each_member's_sign": {"agree": 2, "disagree": 0}, "on_each_pair's_order": {"agree": 1, "disagree": 0}, "mean_difference": 0.265, "mean_absolute_difference_as_percent_of_the_mean_size": 7.3, "mean_absolute_difference_in_changes_between_members_as_percent_of_their_mean_size": 3.9}, "RPBE against r²SCAN+rVV10": {"on_each_member's_sign": {"agree": 2, "disagree": 0}, "on_each_pair's_order": {"agree": 1, "disagree": 0}, "mean_difference": 0.8, "mean_absolute_difference_as_percent_of_the_mean_size": 22.0, "mean_absolute_difference_in_changes_between_members_as_percent_of_their_mean_size": 8.5}}}]}